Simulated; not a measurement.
{"material": "amorphous Ge₃₀Ga₇Te₆₃", "family": "selector and phase-change alloys", "design": {"base": "Te", "second": "Ge", "second_percent": 30, "third": "Ga", "third_percent": 7, "fourth": null, "fourth_percent": 0}, "nominal_atomic_percent": {"Ga": 7.0, "Ge": 30.0, "Te": 63.0}, "method": "One cell of this glass, which learned potentials quenched from the melt and DFT then relaxed. One cell's values scatter about the glass's. The melts were cooled under a load, which was chosen to bring six trial glasses near their measured densities. So fast a quench leaves more disorder than a real glass has, and the composition may really crystallise or unmix. The cells were relaxed in r²SCAN+rVV10 at one k-point, without spin, first by VASP and then more tightly by our DFT code, which moved this cell's atoms by up to 1.19 Å. The density, the neighbours, the spectrum and HSE06's levels are our DFT code's, of the cells as it left them. The moduli, the formation energy and any dielectric constant are VASP's, of the cells as VASP had left them. A cell counts as relaxed if no force is over 0.15 eV/Å. A learned potential proposes how the ions follow a strain or a field, and directions in which it slides are pinned. That can leave one cell's modulus a fifth too high. The moduli are Voigt's averages, an upper bound. Neighbours are counted within 0.4 Å of the sum of their covalent radii but not across four-membered rings, and their means are over the atoms. The mean bond length averages each kind of bond's median. The formation energy is from the elements' crystals and molecules, whose runs had their own cutoff and k-meshes, with no correction. The electrons' responses are plain r²SCAN's. The spectrum is our DFT code's, of independent electrons on a 2×2×2 mesh, with the empty bands raised by HSE06's shift. Tauc's line is fitted where α is 100,000 to 400,000 per cm. The index is at 1550 nm, from that spectrum alone. The index leaves out the defects' absorption, below the Tauc gap or under 0.25 eV in r²SCAN. A nearly gapless cell's index can be a fifth from the others'. In plain r²SCAN this cell's gap is 0.58 eV at Γ, but 0.41 eV on the spectrum's mesh, so a gap at Γ overstates its band gap.", "check_against_measurements": {"summary": "Against measurements on chalcogenide films and glasses, this method's mean error, and its root-mean-square error in a change, were: density 3% low and 4% (32 cases, and 1 with no value); Young's modulus 14% low and 20% (32 cases); index 7% high and 11% (18 cases); dielectric constant κ 4% high and 24% (8 cases, and 2 with no value); Tauc gap 22% low and 29% (27 cases). Over amorphous materials of all sorts, they were 1% high and 2% for 50 bond lengths, and 1% high and 13% for 53 coordination numbers. Between like materials the Tauc gap did no better than predicting no change. There were too few cases to judge dielectric constant κ. No formation energy or thermal conductivity was compared. The check didn't have our DFT code's relaxation, spectra and levels, so the errors with those are untested.", "properties": {"density": {"bar": "met", "least_change_taken_as_resolved": "10%"}, "Young's modulus": {"bar": "missed, with an error in a change of 20%, against a bar of 13% and 44% for predicting no change", "least_change_taken_as_resolved": "22%"}, "refractive index": {"bar": "missed, with an error in a change of 11%, against a bar of 3.5% and 22% for predicting no change", "least_change_taken_as_resolved": "13%"}, "mean bond length": {"bar": "missed, with an error in a change of 2.7% among films, against a bar of 2% and 22% for predicting no change", "least_change_taken_as_resolved": "4%"}, "mean coordination number": {"bar": "missed, with an error in a change of 13% (15% among films), against a bar of 10% and 69% for predicting no change", "least_change_taken_as_resolved": "17%"}}, "failed": {"Tauc gap, between like materials": "an error in a change of 29%, against a bar of 9% and 24% for predicting no change"}}, "atoms_in_the_cell": {"Ga": 6, "Ge": 30, "Te": 62}, "density_g_per_cm3": 5.352, "youngs_modulus_gpa": null, "mean_coordination": 2.837, "mean_bond_length_angstrom": 2.653, "formation_energy_ev_per_atom": -0.004, "refractive_index": 4.176, "tauc_gap_ev": 0.544, "bulk_modulus_gpa": null, "shear_modulus_gpa": null, "hse06_gap_between_levels_at_gamma_ev": 0.892, "failures": ["It gave no response to a field. As VASP had left it, its gap in r²SCAN is under 0.25 eV on the spectrum's finer mesh, which is too narrow for a finite field, and its response is left out."], "structure_from_the_learned_potential": {"cubic_cell_side_angstrom": 14.826, "positions_angstrom": {"Ga": [[3.377, 7.635, 14.018], [13.633, 2.492, 2.141], [8.148, 11.334, 0.969], [12.548, 0.072, 7.652], [13.661, 7.16, 8.61], [4.33, 12.891, 9.725]], "Ge": [[5.355, 12.816, 13.069], [14.536, 14.249, 3.905], [12.924, 13.646, 12.124], [0.112, 13.995, 0.427], [5.382, 12.657, 2.591], [2.084, 7.648, 2.256], [9.107, 7.405, 13.967], [10.762, 3.052, 9.176], [3.005, 5.379, 4.586], [10.297, 10.682, 12.809], [2.57, 7.2, 6.275], [12.399, 10.371, 5.046], [4.919, 5.325, 2.959], [3.571, 14.602, 2.898], [12.819, 10.635, 8.772], [8.438, 3.66, 13.575], [11.331, 9.285, 1.504], [8.915, 0.804, 6.698], [4.681, 12.165, 6.233], [5.892, 5.384, 7.352], [6.137, 3.209, 5.993], [9.861, 8.853, 7.586], [7.835, 10.896, 5.676], [12.225, 7.875, 4.94], [7.066, 2.907, 2.295], [8.265, 3.365, 9.573], [13.918, 2.293, 12.406], [11.99, 2.416, 5.546], [1.508, 6.557, 11.224], [3.057, 0.289, 12.796]], "Te": [[12.801, 7.373, 2.457], [6.906, 5.721, 14.02], [3.581, 4.559, 8.331], [6.65, 1.752, 8.197], [8.889, 1.986, 0.705], [8.722, 8.809, 1.594], [14.666, 5.102, 9.925], [9.749, 7.383, 5.458], [6.922, 1.207, 4.293], [1.691, 8.955, 4.391], [11.322, 7.977, 9.571], [11.828, 11.494, 2.763], [7.596, 5.882, 9.235], [11.432, 5.51, 14.797], [2.41, 5.281, 13.318], [7.478, 9.535, 8.14], [11.513, 14.67, 5.189], [3.645, 7.332, 9.899], [5.319, 7.491, 5.98], [0.416, 9.287, 9.077], [8.279, 9.195, 12.161], [11.865, 3.835, 3.452], [14.656, 11.219, 5.939], [3.807, 10.804, 8.232], [13.828, 6.289, 6.187], [3.381, 3.04, 5.863], [0.925, 1.858, 3.519], [11.339, 11.98, 10.759], [13.842, 2.339, 7.336], [9.851, 3.464, 6.625], [14.736, 14.734, 10.657], [10.381, 0.36, 9.158], [4.597, 3.209, 1.47], [10.585, 4.506, 12.36], [5.156, 0.265, 14.361], [4.933, 3.887, 12.206], [7.968, 13.115, 2.893], [7.496, 5.214, 3.439], [7.0, 13.15, 6.944], [9.658, 12.709, 14.239], [14.039, 12.044, 13.852], [7.26, 2.184, 11.761], [1.341, 8.971, 0.166], [5.178, 10.542, 4.255], [13.844, 3.996, 14.809], [4.709, 7.585, 1.566], [6.718, 12.832, 10.852], [12.825, 14.823, 1.733], [10.636, 11.29, 6.744], [5.547, 11.057, 0.267], [1.123, 1.379, 14.228], [4.748, 8.711, 12.085], [0.357, 8.816, 11.836], [12.103, 9.12, 13.841], [3.173, 1.98, 10.796], [3.295, 0.183, 8.483], [1.37, 5.139, 2.543], [2.858, 13.874, 5.518], [1.607, 12.797, 2.198], [14.319, 13.009, 8.218], [2.879, 12.565, 12.082], [11.71, 0.881, 13.068]]}}, "structure_relaxed_by_dft": {"cubic_cell_side_angstrom": 14.829, "positions_angstrom": {"Ga": [[3.394, 7.71, 14.035], [13.678, 2.469, 2.048], [7.922, 11.256, 0.748], [12.533, 0.066, 7.672], [13.83, 7.155, 8.538], [4.138, 12.807, 9.578]], "Ge": [[5.209, 12.745, 12.969], [14.615, 14.151, 3.934], [12.926, 13.586, 12.166], [0.205, 13.913, 0.532], [5.097, 13.028, 2.206], [2.109, 7.67, 2.316], [8.967, 7.344, 14.1], [10.738, 3.062, 9.257], [3.028, 5.333, 4.58], [10.233, 10.549, 12.49], [2.815, 7.153, 6.348], [12.243, 10.387, 5.043], [4.937, 5.343, 2.99], [3.85, 1.102, 3.499], [13.121, 10.649, 8.479], [8.428, 3.567, 13.604], [11.212, 9.343, 1.446], [8.92, 0.754, 6.862], [4.73, 12.085, 6.103], [5.865, 5.379, 7.49], [6.204, 3.218, 6.082], [9.911, 8.928, 7.853], [7.865, 11.263, 4.586], [12.031, 7.895, 4.995], [7.104, 2.806, 2.356], [8.234, 3.251, 9.694], [13.968, 2.359, 12.59], [12.005, 2.415, 5.588], [1.715, 6.599, 11.173], [2.997, 0.297, 12.739]], "Te": [[12.48, 7.324, 2.484], [6.897, 5.561, 14.282], [3.535, 4.661, 8.376], [6.632, 1.664, 8.27], [8.925, 1.902, 0.742], [8.61, 8.839, 1.646], [0.07, 5.107, 9.837], [9.542, 7.49, 5.702], [6.857, 1.136, 4.363], [1.852, 8.953, 4.476], [11.533, 7.863, 9.611], [11.736, 11.523, 2.738], [7.602, 5.776, 9.362], [10.9, 5.69, 0.132], [2.437, 5.321, 13.372], [7.848, 9.89, 9.074], [11.521, 14.695, 5.226], [4.04, 7.182, 10.114], [5.592, 7.495, 6.007], [0.649, 9.236, 9.066], [8.446, 8.815, 11.64], [11.983, 3.827, 3.475], [14.548, 11.117, 5.941], [3.828, 10.686, 8.069], [13.82, 6.363, 6.081], [3.498, 2.906, 5.616], [0.923, 1.815, 3.583], [11.452, 11.96, 10.65], [13.855, 2.335, 7.4], [9.833, 3.438, 6.678], [14.81, 14.614, 10.667], [10.408, 0.346, 9.248], [4.603, 3.196, 1.493], [10.503, 4.581, 12.435], [5.12, 0.164, 14.304], [4.822, 3.799, 12.314], [7.966, 13.147, 2.558], [7.448, 5.087, 3.618], [7.13, 12.91, 6.653], [9.319, 12.524, 13.841], [14.04, 12.022, 13.924], [7.232, 2.054, 11.842], [1.291, 8.936, 0.222], [5.123, 10.681, 3.949], [13.811, 3.981, 14.792], [4.729, 7.612, 1.606], [6.535, 12.871, 10.757], [12.89, 14.793, 1.783], [10.571, 11.307, 6.834], [5.309, 11.02, 0.142], [1.167, 1.328, 14.298], [4.584, 9.074, 12.209], [0.384, 8.773, 11.794], [12.024, 9.156, 13.787], [3.194, 2.091, 10.814], [3.259, 0.108, 8.247], [1.421, 5.138, 2.526], [2.861, 13.889, 5.636], [1.633, 12.705, 2.293], [14.424, 13.09, 8.202], [2.735, 12.575, 11.964], [11.756, 0.864, 13.113]]}}, "structure_as_vasp_had_left_it": {"cubic_cell_side_angstrom": 14.834, "positions_angstrom": {"Ga": [[3.458, 7.644, 14.034], [13.47, 2.525, 2.185], [8.093, 11.188, 0.867], [12.488, 0.176, 7.674], [13.661, 7.147, 8.565], [4.281, 12.915, 9.64]], "Ge": [[5.378, 12.823, 13.04], [14.39, 14.284, 3.919], [12.995, 13.627, 12.185], [0.17, 14.042, 0.598], [5.507, 12.742, 2.595], [2.071, 7.641, 2.241], [9.13, 7.307, 13.874], [10.661, 3.157, 9.253], [2.993, 5.388, 4.577], [10.331, 10.687, 12.659], [2.571, 7.209, 6.27], [12.273, 10.391, 4.979], [4.962, 5.355, 3.027], [4.084, 0.167, 3.221], [13.125, 10.736, 8.461], [8.468, 3.579, 13.62], [11.339, 9.302, 1.38], [8.846, 0.785, 6.97], [4.689, 12.0, 6.201], [5.932, 5.401, 7.379], [6.433, 3.262, 5.968], [9.866, 8.829, 7.715], [7.847, 10.78, 5.671], [12.153, 7.878, 4.88], [6.945, 2.694, 2.301], [8.165, 3.414, 9.702], [13.968, 2.382, 12.553], [11.882, 2.504, 5.561], [1.553, 6.62, 11.194], [3.068, 0.378, 12.844]], "Te": [[12.757, 7.373, 2.379], [7.005, 5.656, 14.21], [3.578, 4.534, 8.325], [6.611, 1.759, 8.334], [8.891, 1.892, 0.74], [8.763, 8.665, 1.468], [14.705, 5.125, 9.924], [9.655, 7.462, 5.488], [6.629, 0.845, 4.175], [1.622, 8.939, 4.372], [11.367, 7.878, 9.613], [11.778, 11.509, 2.673], [7.488, 5.932, 9.445], [11.385, 5.622, 14.658], [2.384, 5.322, 13.33], [7.512, 9.561, 8.309], [11.483, 14.766, 5.226], [3.786, 7.236, 9.93], [5.329, 7.566, 5.953], [0.543, 9.199, 8.971], [8.378, 9.1, 12.005], [11.679, 3.914, 3.449], [14.533, 11.225, 5.927], [3.849, 10.719, 8.264], [13.79, 6.299, 6.118], [3.534, 3.072, 5.814], [0.704, 1.91, 3.611], [11.534, 11.966, 10.707], [13.768, 2.465, 7.363], [9.696, 3.473, 6.682], [0.024, 14.706, 10.681], [10.384, 0.417, 9.294], [4.521, 3.29, 1.447], [10.554, 4.423, 12.285], [5.166, 0.24, 14.404], [4.845, 3.832, 12.274], [8.162, 12.813, 2.876], [7.5, 4.984, 3.508], [6.955, 13.126, 6.811], [9.54, 12.631, 14.121], [14.163, 12.112, 13.952], [7.224, 2.121, 11.833], [1.395, 8.997, 0.131], [5.08, 10.497, 4.144], [13.805, 4.031, 0.019], [4.724, 7.64, 1.618], [6.676, 12.879, 10.787], [12.747, 0.014, 1.71], [10.549, 11.27, 6.786], [5.516, 10.996, 0.132], [1.184, 1.433, 14.381], [4.765, 8.764, 12.082], [0.396, 8.91, 11.746], [12.19, 9.22, 13.757], [3.203, 2.078, 10.836], [3.334, 0.146, 8.207], [1.414, 5.087, 2.479], [2.881, 13.825, 5.598], [1.629, 12.85, 2.33], [14.413, 13.207, 8.205], [2.878, 12.665, 12.05], [11.761, 0.897, 13.06]]}}, "electronic_dielectric_constant": null, "notes_on_the_results": {"why_null": "Values of youngs_modulus_gpa, bulk_modulus_gpa and shear_modulus_gpa that aren't known to be sound are left out."}, "run_times": ["melt and quench on a learned NEP in LAMMPS, and an anneal on PET-MAD-S 1.6, 6 runs (98 to 102 atoms): 800 to 1,573 s each on 4 vCPUs (AMD EPYC, Intel Xeon).", "r²SCAN+rVV10 relaxation in our DFT code, 6 runs (98 to 102 atoms): 60 to 243 s each on 8 vCPUs (AMD EPYC).", "r²SCAN optical spectrum and HSE06 levels in our DFT code, 6 runs (98 to 102 atoms): 121 to 181 s each on 16 vCPUs (AMD EPYC)."]}